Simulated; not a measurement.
{"formula": "CdSe", "space_group": "P6_3mc", "property": "doping limits", "method": {"name": "r²SCAN+rVV10 supercells of the charged native defects, at one k-point, corrected for their size, and set against HSE06's band edges, with the energies of some that come near setting a limit from a larger supercell of 96 atoms", "program": "VASP 6.6.1, with our DFT code for the band edges and the permittivity, and pydefect 0.10.1 for the correction", "known_error": "Where two crystals' limits differed by 0.75 eV or more, the one with the lower value had reached the higher measured carrier density in 26 of 26 p-type pairs, mostly against three oxides, and 36 of 47 n-type ones, and in wide gaps the limits can be too hopeful by 0.7 eV or more."}, "notes": ["The limits are from vacancies of Cd and Se; interstitial Cd and Se; the antisites Se on Cd and Cd on Se. Net charges are in brackets, with any spin. With its electrons paired, each is taken at its usual charges, or, if it has none, at growing charges of both signs, up to one that is too great for it, and beyond 4 only as far as its ions' full charges lead. Unpaired electrons are tried where one of those states has a level for them. A listed state needn't be the defect's stable one anywhere in the gap, and at a high charge may include carriers that the host traps beside it. The supercell has 48 atoms, and its images lie 11.1 Å apart. There, at one mean-value k-point, away from Γ, VASP relaxed 28 defect structures with PBEsol, and then, with r²SCAN+rVV10, each defect's best at each charge that it held. A relaxation stops, often at its first step in the second functional, once it is predicted to gain under 4 meV more in the first or 8 meV in the second, and that gain is counted. One that runs out of steps may have up to 50 meV left. The size correction (after Kumagai and Oba) uses a static permittivity of 9.4 to 9.9 by axis.", "A limit is the Fermi level at which the first of these native defects costs nothing, and says nothing of whether a dopant dissolves or is shallow."], "caution": "The crystal's structure or ground state is in some doubt; see the notes after the results.", "values": {"host_band_gap_eV": 1.58, "p_type_limit_above_valence_band_eV": -0.22, "n_type_limit_below_conduction_band_eV": -0.86, "growth_for_these_limits": "the best for each doping"}, "structure": {"cell": {"a": 4.317, "c": 7.042}, "sites": [["Cd", "2b", "1/3", "2/3", 0], ["Se", "2b", "1/3", "2/3", 0.3757]], "relaxed_in": "r²SCAN+rVV10", "starting_structure": "a measured one from the Crystallography Open Database"}, "ground_state": {"method": "r²SCAN+rVV10", "program": "our DFT code", "energy_above_hull_meV_per_atom": 0, "magnetic_order": "none"}, "notes_on_the_results": {"notes": ["Aligned by the mean electrostatic potential, HSE06's valence-band top lies 0.27 eV below r²SCAN+rVV10's, and its conduction-band bottom 0.24 eV above r²SCAN+rVV10's, whose gap is 1.07 eV with the supercell's settings. The chemical potentials are bounded by the crystal's competing phases, calculated in our DFT code with r²SCAN+rVV10 at 0 K. Any lower form of its own formula is ignored.", "With r²SCAN+rVV10, VASP also relaxed the defects that come within 0.2 eV of setting a limit in a larger supercell, of 96 atoms whose images lie 14.1 Å apart, and corrected them likewise. That changed their energies by +0.07 eV for interstitial Cd (2+) and −0.04 eV for the Cd vacancy (2−). The results include those changes, while the structures and the other defects' energies are the first cell's. The first cell alone gave a p-type limit of −0.19 eV and an n-type limit of −0.88 eV. In our tests, doubling the cell once more moved such defects' pinning levels by 0.03 eV on average, either way, and by 0.16 at most.", "p-type limit: −0.22 eV, counted from the valence-band top into the gap, and so inside the band. Only with the Fermi level there would interstitial Cd (2+) cost nothing. By HSE06's edges that is too near the edge to tell whether p-type doping is hindered. This is in the growth that favours p-type doping most, with chemical potentials, counted from the elements at 0 K, of −1.45 eV for Cd and 0.00 eV for Se, in equilibrium with elemental Se.", "In that growth, with the Fermi level at the valence-band top, the formation energies, in the order in which the donors would pin it, are 0.45 eV for interstitial Cd (2+), 0.86 eV for Se on Cd (2+), 1.09 eV for the Se vacancy (2+), 3.73 eV for Cd on Se (4+), 3.14 eV for Cd on Se (3+, spin 1/2), 1.06 eV for Se on Cd (+, spin 1/2), 2.70 eV for Cd on Se (2+) and 1.82 eV for interstitial Cd (+, spin 1/2). Where a defect costs more at a greater charge, by these energies it never takes that charge with the Fermi level in the gap. Interstitial Cd (2+) has 6 Se at 2.77 to 3.17 Å and 3 Cd at 3.08 Å.", "n-type limit: −0.86 eV, counted from the conduction-band bottom into the gap, and so inside the band. Only with the Fermi level there would the Cd vacancy (2−) cost nothing. This is in the growth that favours n-type doping most, with chemical potentials, counted from the elements at 0 K, of 0.00 eV for Cd and −1.45 eV for Se, in equilibrium with elemental Cd.", "In that growth, with the Fermi level at the conduction-band bottom, the formation energies, in the order in which the acceptors would pin it, are 1.72 eV for the Cd vacancy (2−), 2.37 eV for the Se vacancy (2−), 3.53 eV for Cd on Se (2−), 3.56 eV for interstitial Se (2−), 1.89 eV for the Se vacancy (−, spin 1/2), 2.89 eV for the Cd vacancy (−, spin 1/2), 2.98 eV for Cd on Se (−, spin 1/2) and 3.70 eV for interstitial Se (−, spin 1/2). Where a defect costs more at a greater charge, by these energies it never takes that charge with the Fermi level in the gap. Around the Cd vacancy (2−), its 4 nearest Se (at first 2.64 Å away) move about 0.25 Å inwards.", "Se on Cd (4+) and Se on Cd (3+) are left out, since each doesn't hold that charge here, and takes electrons from the valence band or from distant atoms. Cd on Se (4−) and Cd on Se (3−) are left out, since each doesn't hold that charge here, and gives electrons to the conduction band or to distant atoms. Whether a defect holds a charge was tested only in PBEsol or r²SCAN, so a state that is left out might be held with the Fermi level between r²SCAN's band edge and HSE06's. Both limits lie beyond r²SCAN's own band edges, so such a state could pin the Fermi level sooner. A hole or an electron in a wide orbital that is made of a band's own states is taken to move with that band's edge from r²SCAN to HSE06. The formation energies above include that change, which is 0.27 eV for the Cd vacancy (−, spin 1/2). Far inside a band, a charge state that wasn't calculated can form first. So may one that the defect doesn't hold at the band's edge. Such a limit can therefore be too hopeful, by up to about 1 eV.", "The remaining notes are on the crystal's structure and ground state.", "At its size, the gap in r²SCAN+rVV10 is typically 20 to 40% too narrow, by our tests, and can be under half the real one."]}, "run_times": {"this_property": ["Our DFT code, r²SCAN single point, 2 runs (4 atoms): 6 s (108 k-points) and 7 s (486 k-points) on 4 vCPUs (AMD EPYC).", "Our DFT code, r²SCAN single point with band energies, 3 runs (4 atoms): from 5 s (108 k-points, bands at 3 k-points) to 8 s (108 k-points, bands at 64 k-points) on 4 vCPUs (AMD EPYC), summing to 20 s.", "Our DFT code, HSE06 single point (4 atoms, 196 k-points): 13 s on 16 vCPUs (AMD EPYC).", "Our DFT code, r²SCAN DFPT Γ-point phonons, permittivity and Born charges with their ground state (4 atoms, 245 k-points, 700-point k-mesh for the density and further k-points of its own for the field's response): 83 s on 4 vCPUs (AMD EPYC).", "pydefect, finite-size charge corrections, 48 runs: 2 to 3 s each on 4 vCPUs, summing to 2.1 min.", "Its runs, timed or not, include those on the perfect crystal, and any on an element, but not those behind its hull of competing phases."]}}